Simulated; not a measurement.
{"formula": "Rh3BiTe", "space_group": "Pmc2_1", "property": "Bader charges", "method": {"name": "r²SCAN, with Bader's analysis of the density", "program": "our DFT code", "known_error": "In our tests on over 100 crystals, our DFT code's and VASP's mean charges of an element differed by 0.01 e in the median, and by about 0.3 e at most, in perchlorates, where our DFT code's match a calculation with all the electrons."}, "notes": ["Sites are numbered by element in the order of the structure's list, and are given only where an element's atoms differ by 0.05 e or more.", "A Bader charge is not an oxidation state: in a salt it's usually smaller, and in an alloy it also counts how the atoms share the space.", "Our own script averages the atoms' charges, and gives any maximum of the density on a bond between two like atoms of a non-metal or metalloid to those atoms.", "Electrons between the atoms, as in an electride, count as an atom's unless the density has a maximum there.", "The values leave out spin–orbit coupling."], "values": {"mean_charges_e": {"Rh": -0.29, "Bi": 0.59, "Te": 0.28}, "charges_of_unlike_sites_e": {"Rh1": -0.24, "Rh2": -0.34, "Rh3": -0.29}, "mean_basin_volumes_Å3": {"Rh": 18.2, "Bi": 21.3, "Te": 24.8}}, "structure": {"cell": {"a": 4.203, "b": 7.534, "c": 6.363}, "sites": [["Rh", "2a", 0, 0.0618, 0], ["Rh", "2a", 0, 0.3081, 0.4205], ["Rh", "2b", 0.5, 0.1833, 0.6985], ["Bi", "2b", 0.5, 0.1634, 0.251], ["Te", "2a", 0, 0.3655, 0.8091]], "relaxed_in": "r²SCAN", "starting_structure": "a calculated one from the Alexandria database"}, "ground_state": {"method": "r²SCAN", "program": "our DFT code", "energy_above_hull_meV_per_atom": 97, "magnetic_order": "none"}, "run_times": {"this_property": ["Our DFT code, r²SCAN single point with Bader charges (10 atoms, 432 k-points): 63 s on 4 vCPUs (AMD EPYC)."]}}